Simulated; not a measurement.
{"formula": "SnCl2", "space_group": "Pnma", "property": "the gap in a hybrid whose exact exchange follows the crystal's screening at every distance", "method": {"name": "a range-separated dielectric-dependent hybrid, starting from the crystal as relaxed in r²SCAN+rVV10", "program": "dft", "run_in": "DD-RSH-CAM with spin–orbit coupling", "in_general": "DD-RSH-CAM (Chen et al., 2018, Phys. Rev. Materials 2, 073803) has full exact exchange at short range, and at long range a share 1/ε∞, by r²SCAN. Elements beyond Ni bring spin–orbit coupling, except beside some lanthanides. Zero-point motion is omitted. On 37 semiconductors without O or Cu, at measured cells, its mean error was 0.16 eV, and plain HSE06's 0.22. Many oxides' gaps are 0.5 to 1 eV too wide. The DFT code gives the permittivity, the screening and the levels. Our own scripts fit the range, and find the band edges, taking levels between the k-mesh's points from a like hybrid of shorter range."}, "values": {"band_gap_by_DD-RSH-CAM_in_eV": 4.52, "excess_of_the_least_direct_gap_over_the_band_gap_by_DD-RSH-CAM_in_eV": 0.27, "electronic_permittivity_by_r²SCAN": 4.73, "inverse_range_of_the_screening_in_Å⁻¹": 1.23}, "structure": {"cell": {"a": 7.828, "b": 4.315, "c": 9.305}, "sites": [["Sn", "4c", 0.2306, 0.25, 0.0708], ["Cl", "4c", 0.0226, 0.25, 0.848], ["Cl", "4c", 0.143, 0.25, 0.4222]], "relaxed_in": "r²SCAN+rVV10", "starting_structure": "a measured one from the Crystallography Open Database"}, "notes_on_the_results": {"notes": ["The DFT code calculated the crystal as relaxed in r²SCAN+rVV10, with no atom moved, and made its orbitals self-consistent in the dielectric-dependent hybrid DD-RSH-CAM. Here its share of exact exchange falls from 100% at short range to 21.1% at long range, and the rest is PBE's. The share is half way down when two electrons are 0.39 Å apart.", "The share at long range is the inverse of the electronic permittivity, which by perturbation theory in r²SCAN is 4.73, the mean of the principal values 4.26, 4.80 and 5.13.", "The inverse range, μ = 1.23 Å⁻¹, is fitted to the screening, as calculated at 1304 wavevectors in the random-phase approximation on r²SCAN's bands.", "Band gap in DD-RSH-CAM, with spin–orbit coupling: 4.52 eV, indirect, from a point near k = (0, 0.33, 0) to the zone-boundary point k = (0.5, 0, 0.5). The least direct gap is 4.79 eV, at a point near k = (0.43, 0, 0.22). Without the coupling the band gap is 4.56 eV. Here k is in the reciprocal axes of the conventional cell."]}, "run_times": {"this_calculation": ["r²SCAN DFPT permittivity and Born charges with their ground state (12 atoms, 36 k-points, 96-point k-mesh for the field's response in a reduced basis): 50 s on 16 vCPUs (AMD EPYC).", "RPA@r²SCAN dielectric matrix at one q-point with its ground state (12 atoms, 2 k-points, 1,311 empty bands, 150 eV screening cutoff): 33 s on 16 vCPUs (AMD EPYC).", "DD-RSH-CAM single point (12 atoms, 20 k-points): 24 s on 16 vCPUs (AMD EPYC).", "DD-RSH-CAM's screened stand-in single point with band energies (12 atoms, 20 k-points, bands at 6 k-points): 75 s on 16 vCPUs (AMD EPYC).", "r²SCAN+SOC single point with band energies (12 atoms, 24 k-points, with a search for the band edges over many further k-points): 3.1 min on 16 vCPUs (AMD EPYC).", "DD-RSH-CAM+SOC single point (12 atoms, 20 k-points): 7.8 min on 16 vCPUs (Intel Xeon).", "DD-RSH-CAM's screened stand-in+SOC single point with band energies (12 atoms, 20 k-points, bands at 4 k-points): 22 min on 16 vCPUs (AMD EPYC).", "Together these used 9.6 vCPU-hours."]}}